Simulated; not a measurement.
{"formula": "Cs4PoS", "space_group": "P4/mmm", "property": "refractive index and optical absorption", "method": {"name": "r²SCAN with spin–orbit coupling, by independent particles, with the shift that would give HSE06's gap without the coupling, and without excitons, local fields or phonons", "program": "dft", "known_error": "In our tests it missed 15 measured gaps of compounds of Tl, Pb or Bi by 0.4 eV on average, mostly too low, and eight refractive indices were 4% too high."}, "notes": ["Each transition is smeared by 0.1 eV, which limits how well an onset is placed.", "The remaining notes are on the crystal's structure and ground state.", "Nearly all the compounds of Po from which the hull is built are copies of like elements' compounds, so a missing competing phase is likelier than usual.", "Without spin–orbit coupling, the gap in r²SCAN+rVV10 of a compound of Pb, Bi or Po can be far wider than the real one, as it is in PbTe and Bi₂Te₃.", "With spin–orbit coupling a gap in r²SCAN+rVV10 is usually too narrow, so it needn't be nearer the real one than the gap without."], "caution": "Some of these results are doubtful; see the notes after them.", "structure": {"cell": {"a": 5.968, "c": 8.748}, "sites": [["Cs", "4i", 0, 0.5, 0.2747], ["Po", "1a", 0, 0, 0], ["S", "1d", 0.5, 0.5, 0.5]], "relaxed_in": "r²SCAN+rVV10", "starting_structure": "a guess, made by putting other elements into another crystal's structure, with its cell estimated from like compounds, by learned potentials and a fit to DFT's volumes"}, "values": {"refractive_index_at_long_wavelengths": 1.97, "electronic_permittivity": 3.88, "refractive_index_at_589_nm": 2.18, "refractive_index_at_589_nm_by_polarisation": {"across c": 2.15, "along c": 2.24}, "birefringence_at_long_wavelengths": 0.029, "birefringence_at_589_nm": 0.09, "abbe_number": null, "onset_of_direct_absorption_at_1_per_μm_eV": 2.24, "onset_above_band_gap_eV": 0.33, "onset_of_direct_absorption_at_10_per_μm_eV": 2.78, "direct_absorption_at_589_nm_per_μm": 0.61, "efficiency_of_an_ideal_solar_cell_0.5_μm_thick_by_direct_absorption_percent": 17.6}, "ground_state": {"method": "r²SCAN+rVV10", "program": "dft", "energy_above_hull_meV_per_atom": 43, "magnetic_order": "none"}, "notes_on_the_results": {"notes": ["Every transition is moved up by 0.40 eV, which without the coupling would make the least direct gap 2.32 eV, as in HSE06. The coupling narrows r²SCAN's least direct gap by 0.42 eV, to 1.50 eV, which the shift makes 1.90 eV. It narrows r²SCAN's band gap by 0.42 eV, and the same change turns the 2.32 eV in HSE06 into 1.90 eV.", "Direct absorption that is under 1 per μm, but can still matter in a thick piece, begins at the least direct gap of 1.90 eV.", "Some polarisation reaches 1 per μm at 2.17 eV, and at 2.26 eV all of them do, a spread of 0.09 eV. By axis, it is first reached at 2.17 eV across c and 2.26 eV along c.", "Up to 9 eV, the mean ε₂, smoothed by 0.1 eV, has peaks of 2.8 at 3.0 eV, 2.3 at 3.6 eV, 4.2 at 4.9 eV and 3.5 at 6.8 eV.", "Light of 589 nm lies above the direct gap, so the index there is the real part of a complex one, which we haven't tested and which can change fast with the wavelength. The mean index rises by 0.2252 from 656 to 486 nm, for an Abbe number of 5.3, which doesn't count, since the crystal absorbs at or near those wavelengths.", "Sunlight (AM1.5G) offers 16.9 mA/cm² above the band gap of 1.90 eV, of which a film 500 nm thick on a mirror, with no reflection at its front, absorbs 12.0. With only the radiative loss of a perfect absorber with that gap, a film's efficiency would be 17.6%.", "Without the coupling, by the same functional and shift, absorption would reach 1 per μm at 2.86 eV, which is 0.54 eV above its band gap of 2.32 eV; the index at 589 nm would be 2.08; a film's efficiency would be 8.0%."]}, "run_times": {"this_property": ["r²SCAN single point, 2 runs (6 atoms): 8 s (36 k-points) and 13 s (150 k-points) on 4 vCPUs (Intel Xeon).", "r²SCAN single point with band energies, 2 runs (6 atoms, 36 k-points): 9 s (bands at 5 k-points) and 21 s (bands at 64 k-points) on 4 vCPUs (Intel Xeon).", "HSE06 single point with band energies (6 atoms, 32 k-points, bands at 1 k-point): 13 s on 16 vCPUs (Intel Xeon).", "r²SCAN+SOC single point with band energies (6 atoms, 36 k-points, with a search for the band edges over many further k-points): 50 s on 16 vCPUs (Intel Xeon).", "r²SCAN+SOC single point with independent-particle optics (6 atoms, 72 k-points, 4,608-point k-mesh for the optics, 102 empty bands): 39 min on 16 vCPUs (Intel Xeon).", "r²SCAN single point with independent-particle optics (6 atoms, 72 k-points, 4,608-point k-mesh for the optics, 51 empty bands): 2.5 min on 16 vCPUs (Intel Xeon).", "r²SCAN single point with independent-particle optics (6 atoms, 64 k-points, 51 empty bands, k·p interpolation between the k-points): 2.7 min on 4 vCPUs (Intel Xeon).", "Together these used 12 vCPU-hours."]}}